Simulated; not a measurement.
{"series": "Wet etching by HF, with 3 further water molecules: Si–OSiH₃, with F or OSiH₃ on the centre", "what_changes": "the number of OSiH₃ groups on the centre", "about": "These values are gathered from the members' own records, and the series may have further members that aren't given here. A pair of members is compared in the methods that have both. The methods disagree on it if two put it in opposite orders, each by more than any stated margin, and it's otherwise too close to tell if one is within that margin. Signs are counted likewise. A percentage is null where the mean size is within the margin. Agreement between methods doesn't show that they're right.", "quantities": [{"quantity": "the free-energy barrier at 25 °C, in kJ/mol, as the largest rise from the separate reactants, their complex or an intermediate", "methods_and_checks": ["Each cluster is a free molecule, whose name gives the bond that breaks after a dash, or as atoms 1 and 2 of its SMILES, and one step's rate isn't a film's etch rate. The functionals' values are def2-TZVPD single points by PySCF 2.15.1, in SMD water unless another continuum is named, on B3LYP-D4's structures, which a learned potential proposed, and with B3LYP-D4's vibrations. Any CCSD(T) is Psi4 1.11's DLPNO, with MP2's correction to the basis limit and ωB97M-V's solvation. The separate reactants are the cluster alone, and the etchant with its waters, each at 1 mol/L but for water, which is pure. Every method's barrier is along the path whose top is the lowest found by ωB97M-V, though it may start from a minimum beside that path, and every method's highest free energy is on that same path, which needn't be the lowest by the other methods. These calculations missed their check against measurements. ωB97M-V's barriers are 13 kJ/mol (17%) off on average for molecules in water, and order 49 of 53 clearly different pairs rightly, but its differences are about as far off as the measured ones are large. Against films' etch rates it's 27 kJ/mol (30%) off for Si, Ge and their compounds, and 44 (54%) too low for metals' oxides. It orders only 24 of 35 clear pairs of films rightly, and wrongly makes nitride faster than silica in dilute HF, and Ge slower than Si in H₂O₂."], "members": [{"member": "SiF₃–OSiH₃", "note": "Associative.", "ωB97M-V": 33.7, "PBE0-D3(BJ)": 37.6, "r²SCAN-D4": 28.6, "LC-ωPBE-D3(BJ)": 37.8, "CCSD(T)": 44.5, "ωB97M-V in C-PCM": 44.2}, {"member": "Si(OSiH₃)F₂–OSiH₃", "note": "Associative.", "ωB97M-V": 42.0, "PBE0-D3(BJ)": 50.4, "r²SCAN-D4": 43.1, "LC-ωPBE-D3(BJ)": 49.0, "CCSD(T)": 53.0, "ωB97M-V in C-PCM": 49.2}, {"member": "Si(OSiH₃)₂F–OSiH₃", "note": "Associative.", "ωB97M-V": 42.1, "PBE0-D3(BJ)": 51.1, "r²SCAN-D4": 46.0, "LC-ωPBE-D3(BJ)": 48.9, "CCSD(T)": 51.4, "ωB97M-V in C-PCM": 52.9}, {"member": "Si(OSiH₃)₃–OSiH₃", "note": "Associative.", "ωB97M-V": 65.1, "PBE0-D3(BJ)": 71.8, "r²SCAN-D4": 60.2, "LC-ωPBE-D3(BJ)": 68.8, "ωB97M-V in C-PCM": 77.7}], "agreement": {"margin": 4.0, "all methods": {"on_each_member's_sign": {"agree": 4, "disagree": 0}, "on_each_pair's_order": {"agree": 5, "disagree": 0, "too_close_to_tell": 1}}, "PBE0-D3(BJ) against ωB97M-V": {"on_each_member's_sign": {"agree": 4, "disagree": 0}, "on_each_pair's_order": {"agree": 5, "disagree": 0, "too_close_to_tell": 1}, "mean_difference": 7.0, "mean_absolute_difference_as_percent_of_the_mean_size": 15.3, "mean_absolute_difference_in_changes_between_members_as_percent_of_their_mean_size": 18.0}, "r²SCAN-D4 against ωB97M-V": {"on_each_member's_sign": {"agree": 4, "disagree": 0}, "on_each_pair's_order": {"agree": 5, "disagree": 0, "too_close_to_tell": 1}, "mean_difference": -1.25, "mean_absolute_difference_as_percent_of_the_mean_size": 8.2, "mean_absolute_difference_in_changes_between_members_as_percent_of_their_mean_size": 35.0}, "LC-ωPBE-D3(BJ) against ωB97M-V": {"on_each_member's_sign": {"agree": 4, "disagree": 0}, "on_each_pair's_order": {"agree": 5, "disagree": 0, "too_close_to_tell": 1}, "mean_difference": 5.4, "mean_absolute_difference_as_percent_of_the_mean_size": 11.8, "mean_absolute_difference_in_changes_between_members_as_percent_of_their_mean_size": 13.4}, "ωB97M-V in C-PCM against ωB97M-V": {"on_each_member's_sign": {"agree": 4, "disagree": 0}, "on_each_pair's_order": {"agree": 5, "disagree": 0, "too_close_to_tell": 1}, "mean_difference": 10.3, "mean_absolute_difference_as_percent_of_the_mean_size": 22.5, "mean_absolute_difference_in_changes_between_members_as_percent_of_their_mean_size": 17.5}, "CCSD(T) against ωB97M-V": {"on_each_member's_sign": {"agree": 3, "disagree": 0}, "on_each_pair's_order": {"agree": 2, "disagree": 0, "too_close_to_tell": 1}, "mean_difference": 10.4, "mean_absolute_difference_as_percent_of_the_mean_size": 26.4, "mean_absolute_difference_in_changes_between_members_as_percent_of_their_mean_size": 20.2}}}, {"quantity": "the path's highest free energy above the separate reactants at 25 °C, in kJ/mol", "methods_and_checks": ["Each cluster is a free molecule, whose name gives the bond that breaks after a dash, or as atoms 1 and 2 of its SMILES, and one step's rate isn't a film's etch rate. The functionals' values are def2-TZVPD single points by PySCF 2.15.1, in SMD water unless another continuum is named, on B3LYP-D4's structures, which a learned potential proposed, and with B3LYP-D4's vibrations. Any CCSD(T) is Psi4 1.11's DLPNO, with MP2's correction to the basis limit and ωB97M-V's solvation. The separate reactants are the cluster alone, and the etchant with its waters, each at 1 mol/L but for water, which is pure. Every method's barrier is along the path whose top is the lowest found by ωB97M-V, though it may start from a minimum beside that path, and every method's highest free energy is on that same path, which needn't be the lowest by the other methods. These calculations missed their check against measurements. ωB97M-V's barriers are 13 kJ/mol (17%) off on average for molecules in water, and order 49 of 53 clearly different pairs rightly, but its differences are about as far off as the measured ones are large. Against films' etch rates it's 27 kJ/mol (30%) off for Si, Ge and their compounds, and 44 (54%) too low for metals' oxides. It orders only 24 of 35 clear pairs of films rightly, and wrongly makes nitride faster than silica in dilute HF, and Ge slower than Si in H₂O₂."], "members": [{"member": "SiF₃–OSiH₃", "ωB97M-V": 33.7, "PBE0-D3(BJ)": 37.6, "r²SCAN-D4": 26.2, "LC-ωPBE-D3(BJ)": 37.8, "CCSD(T)": 44.5, "ωB97M-V in C-PCM": 44.2}, {"member": "Si(OSiH₃)F₂–OSiH₃", "ωB97M-V": 42.0, "PBE0-D3(BJ)": 50.4, "r²SCAN-D4": 43.1, "LC-ωPBE-D3(BJ)": 49.0, "CCSD(T)": 53.0, "ωB97M-V in C-PCM": 49.2}, {"member": "Si(OSiH₃)₂F–OSiH₃", "ωB97M-V": 42.1, "PBE0-D3(BJ)": 51.1, "r²SCAN-D4": 46.0, "LC-ωPBE-D3(BJ)": 48.9, "CCSD(T)": 51.4, "ωB97M-V in C-PCM": 52.9}, {"member": "Si(OSiH₃)₃–OSiH₃", "ωB97M-V": 65.1, "PBE0-D3(BJ)": 71.8, "r²SCAN-D4": 60.2, "LC-ωPBE-D3(BJ)": 68.8, "ωB97M-V in C-PCM": 77.7}], "agreement": {"margin": 4.0, "all methods": {"on_each_member's_sign": {"agree": 4, "disagree": 0}, "on_each_pair's_order": {"agree": 5, "disagree": 0, "too_close_to_tell": 1}}, "PBE0-D3(BJ) against ωB97M-V": {"on_each_member's_sign": {"agree": 4, "disagree": 0}, "on_each_pair's_order": {"agree": 5, "disagree": 0, "too_close_to_tell": 1}, "mean_difference": 7.0, "mean_absolute_difference_as_percent_of_the_mean_size": 15.3, "mean_absolute_difference_in_changes_between_members_as_percent_of_their_mean_size": 18.0}, "r²SCAN-D4 against ωB97M-V": {"on_each_member's_sign": {"agree": 4, "disagree": 0}, "on_each_pair's_order": {"agree": 5, "disagree": 0, "too_close_to_tell": 1}, "mean_difference": -1.85, "mean_absolute_difference_as_percent_of_the_mean_size": 9.5, "mean_absolute_difference_in_changes_between_members_as_percent_of_their_mean_size": 42.6}, "LC-ωPBE-D3(BJ) against ωB97M-V": {"on_each_member's_sign": {"agree": 4, "disagree": 0}, "on_each_pair's_order": {"agree": 5, "disagree": 0, "too_close_to_tell": 1}, "mean_difference": 5.4, "mean_absolute_difference_as_percent_of_the_mean_size": 11.8, "mean_absolute_difference_in_changes_between_members_as_percent_of_their_mean_size": 13.4}, "ωB97M-V in C-PCM against ωB97M-V": {"on_each_member's_sign": {"agree": 4, "disagree": 0}, "on_each_pair's_order": {"agree": 5, "disagree": 0, "too_close_to_tell": 1}, "mean_difference": 10.3, "mean_absolute_difference_as_percent_of_the_mean_size": 22.5, "mean_absolute_difference_in_changes_between_members_as_percent_of_their_mean_size": 17.5}, "CCSD(T) against ωB97M-V": {"on_each_member's_sign": {"agree": 3, "disagree": 0}, "on_each_pair's_order": {"agree": 2, "disagree": 0, "too_close_to_tell": 1}, "mean_difference": 10.4, "mean_absolute_difference_as_percent_of_the_mean_size": 26.4, "mean_absolute_difference_in_changes_between_members_as_percent_of_their_mean_size": 20.2}}}, {"quantity": "the free energy of the whole reaction with the neutral reagent, between separate molecules with no explicit water at 25 °C, in kJ/mol", "methods_and_checks": ["Each cluster is a free molecule, whose name gives the bond that breaks after a dash, or as atoms 1 and 2 of its SMILES, and one step's rate isn't a film's etch rate. The functionals' values are def2-TZVPD single points by PySCF 2.15.1, in SMD water unless another continuum is named, on B3LYP-D4's structures, which a learned potential proposed, and with B3LYP-D4's vibrations. Any CCSD(T) is Psi4 1.11's DLPNO, with MP2's correction to the basis limit and ωB97M-V's solvation. The separate reactants are the cluster alone, and the etchant with its waters, each at 1 mol/L but for water, which is pure.", "Against eight measured equilibria, ωB97M-V's net reactions are 28 kJ/mol (109%) too favourable for the four in which HF replaces a borate's OH, and 6 (47%) off on average for the rest.", "Against the NBS tables (Wagman et al., J. Phys. Chem. Ref. Data 11, Suppl. 2, 1982), ωB97M-V in SMD hydrates a lone HF 14 kJ/mol (43%) too weakly, and a water 4 kJ/mol (16%) too strongly, which by itself makes the side with HF too high."], "members": [{"member": "SiF₃–OSiH₃", "ωB97M-V": -10.3, "PBE0-D3(BJ)": -9.0, "r²SCAN-D4": -14.7, "LC-ωPBE-D3(BJ)": -5.9, "CCSD(T)": -10.4, "ωB97M-V in C-PCM": -7.1}, {"member": "Si(OSiH₃)F₂–OSiH₃", "ωB97M-V": -13.7, "PBE0-D3(BJ)": -11.6, "r²SCAN-D4": -17.3, "LC-ωPBE-D3(BJ)": -9.1, "CCSD(T)": -13.4, "ωB97M-V in C-PCM": -10.6}, {"member": "Si(OSiH₃)₂F–OSiH₃", "ωB97M-V": -23.7, "PBE0-D3(BJ)": -21.8, "r²SCAN-D4": -26.6, "LC-ωPBE-D3(BJ)": -19.7, "CCSD(T)": -23.1, "ωB97M-V in C-PCM": -20.4}, {"member": "Si(OSiH₃)₃–OSiH₃", "ωB97M-V": -24.6, "PBE0-D3(BJ)": -21.9, "r²SCAN-D4": -27.3, "LC-ωPBE-D3(BJ)": -19.9, "CCSD(T)": -23.9, "ωB97M-V in C-PCM": -21.8}], "agreement": {"margin": 4.0, "all methods": {"on_each_member's_sign": {"agree": 4, "disagree": 0}, "on_each_pair's_order": {"agree": 4, "disagree": 0, "too_close_to_tell": 2}}, "PBE0-D3(BJ) against ωB97M-V": {"on_each_member's_sign": {"agree": 4, "disagree": 0}, "on_each_pair's_order": {"agree": 4, "disagree": 0, "too_close_to_tell": 2}, "mean_difference": 2.0, "mean_absolute_difference_as_percent_of_the_mean_size": 11.1, "mean_absolute_difference_in_changes_between_members_as_percent_of_their_mean_size": 8.3}, "r²SCAN-D4 against ωB97M-V": {"on_each_member's_sign": {"agree": 4, "disagree": 0}, "on_each_pair's_order": {"agree": 4, "disagree": 0, "too_close_to_tell": 2}, "mean_difference": -3.4, "mean_absolute_difference_as_percent_of_the_mean_size": 18.8, "mean_absolute_difference_in_changes_between_members_as_percent_of_their_mean_size": 11.0}, "LC-ωPBE-D3(BJ) against ωB97M-V": {"on_each_member's_sign": {"agree": 4, "disagree": 0}, "on_each_pair's_order": {"agree": 4, "disagree": 0, "too_close_to_tell": 2}, "mean_difference": 4.43, "mean_absolute_difference_as_percent_of_the_mean_size": 24.5, "mean_absolute_difference_in_changes_between_members_as_percent_of_their_mean_size": 4.3}, "CCSD(T) against ωB97M-V": {"on_each_member's_sign": {"agree": 4, "disagree": 0}, "on_each_pair's_order": {"agree": 4, "disagree": 0, "too_close_to_tell": 2}, "mean_difference": 0.375, "mean_absolute_difference_as_percent_of_the_mean_size": 2.4, "mean_absolute_difference_in_changes_between_members_as_percent_of_their_mean_size": 5.1}, "ωB97M-V in C-PCM against ωB97M-V": {"on_each_member's_sign": {"agree": 4, "disagree": 0}, "on_each_pair's_order": {"agree": 4, "disagree": 0, "too_close_to_tell": 2}, "mean_difference": 3.1, "mean_absolute_difference_as_percent_of_the_mean_size": 17.2, "mean_absolute_difference_in_changes_between_members_as_percent_of_their_mean_size": 3.0}}}]}